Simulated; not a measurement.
{"step": "TiCp2* → Ti(Cp)* + (Cp)*", "abbreviations": {"Cp": "cyclopentadienyl, C5H5"}, "face": "C49-TiSi₂(021)", "about": "Part of a network of reactions for the thermal atomic layer deposition of TiSi2 on itself. The slab was cut from the crystal at rev-vdW-DF2's lattice (a = 3.537, b = 13.585, c = 3.572 Å), and is 8.6 Å thick, with its lowest 56% of atoms held and Si outermost. In rev-vdW-DF2 it had the lowest surface energy, by only 0.1%, of 34 endings of 9 low-index faces that aren't polar, each in its smallest cell, at chemical potentials midway between those of the film's equilibria with its two neighbouring solids. In rev-vdW-DF2's tests of this slab with Cl, CO and an adatom, a finer k-mesh than the energies' moved an energy of adsorption by up to 0.010 eV (0.7%), a wider cell (where the site was the same) by 0.01 eV (0.8%), and more held layers by 0.04 eV (3.3%), where the percentages are of those energies' mean size. By rev-vdW-DF2's static energies this ending would take up more Si even at the film's Si-poor limit, so a lone fragment here binds to a face that would probably be partly covered. The solid TiSi2 of a cycle's reactions is the usual form, against which this one's static energy is -0.015 eV an atom in rev-vdW-DF2. The film is taken to be this form of the crystal, though it may grow in another, or be amorphous.", "method": "Plane-wave PAW DFT in our DFT code. rev-vdW-DF2 made the structures and vibrations, from starts that learned potentials proposed, and r²SCAN+rVV10, optB88-vdW and RPBE are single points on those structures. optB88-vdW is close kin to rev-vdW-DF2, so their agreement shows little, and RPBE has no dispersion, so it binds large fragments too weakly. A star marks what is adsorbed. Each fragment is alone in its cell on a clean face, where a film that grows is crowded and rough. Energies are electronic, with no zero-point energy unless they say so. The slab is Ti42Si84, with its lowest 70 atoms held, in a cell of 1.90 nm² by 27.5 Å, with a dipole correction. Its k-mesh is 2×2 shifted for structures and 2×2 shifted for energies, which are extrapolated from a Gaussian smearing of 0.2 eV. Each energy had a search for lower electronic states. rev-vdW-DF2's also tested for a magnet, and the other methods have spin only where it found one. Wavenumbers are with the slab held still, so by the reduced mass the stretch of a bond to one of its atoms is too low, by up to about half where that atom is much the lighter. Reactants and products are each at their lowest found, and apart, from runs that aren't among those timed here. Atoms count as bonded within 1.22 times the sum of their covalent radii plus 0.1 Å, and hollows of different stacking aren't told apart.", "search": "The learned potential PET-MAD began 32 scans, and refined the lowest, which it also tried at 24 other places. Another learned potential climbed from 32 copies of the lowest tops. DFT tried 2 of the lowest paths, and a lower one may exist. Moves between sites and conformers are taken to be faster than the step. One calculator jumped between all these structures, which is the likely cause of any warning on its trajectory's energy.", "known_errors": ["Against 15 barriers of small molecules on Ru, Rh, Ir and NiAl, derived from measurements (three are those of functionals that match molecular beams, one of them RPBE), the mean absolute error was 0.41 eV (46% of the mean size) in rev-vdW-DF2, 0.50 (55%) in r²SCAN+rVV10, 0.35 (39%) in optB88-vdW and 0.16 (18%) in RPBE. On average rev-vdW-DF2 put the 7 from the gas 0.56 eV (77%) too low, the 5 splittings on the surface 0.29 eV (31%) too low and the 3 recombinations 0.28 eV (22%) too high. In rev-vdW-DF2, 29 differences between them of over 0.2 eV (0.87 on average) were 58% off, and 86% had the right sign. So rev-vdW-DF2 missed our pass mark (0.2 eV and 25%, with differences under 50% off and 85% right in sign). RPBE met it. Trends between faces are barely tested. No measured case had a halogen, a precursor or a large ligand, or was on Mo or a silicide.", "In all 26 whole reactions that were checked against tabulated enthalpies (of metal halides, carbonyls and RuO₄), all four methods put the way from the gaseous precursor to the film too far uphill, by a mean 1.6 to 1.9 eV a molecule (47% to 57% of the mean size). Their spread doesn't show this error, and how it's shared among the steps is unknown.", "A random 162 steps were searched again on PET-MAD alone, about three times as hard and from another seed. In rev-vdW-DF2 its top was over 0.1 eV lower (about 14% of a typical barrier) in 24, and that much higher in 11. Only 10 of the lower ones were converged saddles that lead to the products, and those were at most 0.5 eV lower.", "As a test of the program alone, VASP made r²SCAN+rVV10 single points on the same structures for 1099 steps of smaller fragments without spin. Its barriers differed from our DFT code's by a mean 0.004 eV (0.6% of their mean size), and by at most 0.03."], "outcome": "The top is a saddle that was converged on DFT's forces, with a negative curvature along its mode. DFT relaxations from its two sides gave the structures before and after it. Those could stop at 0.05 eV/Å, so either may be a shelf and no true minimum.", "top_above_the_reactants_eV": {"rev-vdW-DF2": 0.79, "r²SCAN+rVV10": 0.77, "optB88-vdW": 0.78, "RPBE": 0.58, "range": "0.21 eV, 29% of their mean size (0.02 eV without RPBE)"}, "reaction_energy_eV": {"rev-vdW-DF2": -0.64, "r²SCAN+rVV10": -0.61, "optB88-vdW": -0.55, "RPBE": -0.67, "range": "0.12 eV, 19% of their mean size (0.09 eV without RPBE)", "signs": "agree"}, "rates": {"about": "By transition-state theory, at kT/h over the highest in free energy of the top and the two sides, with no tunnelling, diffusion or count of equivalent paths. Where two fragments meet, a constant is per site, and is to be multiplied by both coverages. The adsorbate's atoms vibrate harmonically on a rigid slab, with imaginary modes and those under 50 cm⁻¹ raised to that, which understates the entropy of what is loosely bound.", "°C": [200, 300, 400], "forward": {"rev-vdW-DF2_zero_point_change_to_the_top_eV": -0.06, "rev-vdW-DF2_prefactor_over_the_top_at_300_°C_per_s": "5.0e+13", "log10_rate_constant_per_s": {"rev-vdW-DF2": [5.9, 7.3, 8.3], "r²SCAN+rVV10": [6.0, 7.4, 8.4], "optB88-vdW": [6.0, 7.4, 8.4], "RPBE": [8.1, 9.1, 9.9], "range": [2.2, 1.8, 1.6], "range_without_RPBE": [0.1, 0.1, 0.1]}}, "backward": {"rev-vdW-DF2_zero_point_change_to_the_top_eV": -0.03, "rev-vdW-DF2_prefactor_over_the_top_at_300_°C_per_s": "7.8e+12", "log10_rate_constant_per_s": {"rev-vdW-DF2": [-2.0, 0.6, 2.5], "r²SCAN+rVV10": [-1.5, 1.1, 2.8], "optB88-vdW": [-0.9, 1.5, 3.2], "RPBE": [-0.1, 2.2, 3.8], "range": [1.9, 1.6, 1.3], "range_without_RPBE": [1.1, 0.9, 0.7]}}}, "in_rev-vdW-DF2": {"apart": {"TiCp2*": "Ti to 2 Si; C to 1 Ti; H to 1 Ti", "Ti(Cp)*": "Ti to 4 Si and 2 Ti", "(Cp)*": "C to 1 Si"}, "along_the_path": {"before": {"eV_against_the_top_on_the_structures_mesh": -0.31, "parting_Ti1–C4_Å": 2.59, "bonded": "Ti to 2 Si and 1 Ti; C to 1 Si"}, "top": {"eV_against_the_top_on_the_structures_mesh": 0.0, "parting_Ti1–C4_Å": 3.23, "bonded": "Ti to 2 Si and 1 Ti; C to 1 Si"}, "after": {"eV_against_the_top_on_the_structures_mesh": -0.82, "parting_Ti1–C4_Å": 4.62, "bonded": "Ti to 4 Si and 1 Ti; C to 1 Si"}}, "at_the_top": {"bonds_to_the_slab_Å": {"Ti1–Si(s)": [2.46, 2.47], "Ti1–Ti(s)": [3.03], "C6–Si(s)": [2.02]}, "own_bonds_Å": {"C2–C4": 1.38, "C4–C6": 1.48, "C6–C8": 1.48, "C2–C10": 1.44, "C8–C10": 1.37, "Ti1–C12": 2.35, "Ti1–C14": 2.35, "C12–C14": 1.42, "Ti1–C16": 2.38, "C14–C16": 1.43, "Ti1–C18": 2.41, "C16–C18": 1.42, "Ti1–C20": 2.39, "C12–C20": 1.42, "C18–C20": 1.42}, "bader_charge_e": 0.25, "bader_charges_e": {"Ti1": 1.3, "C2": -0.04, "C4": -0.1, "C6": -0.51, "C8": -0.07, "C10": -0.04, "C12": -0.17, "C14": -0.16, "C16": -0.16, "C18": -0.13, "C20": -0.14}, "work_function_eV": {"clean": 4.95, "with_it": 4.34}, "d_band_centre_of_the_bonded_atoms_when_clean_eV": 1.01, "largest_move_of_a_slab_atom_Å": 0.18, "wavenumbers_cm-1": "104i 43 44 61 74 87 105 117 149 189 195 282 290 304 373 556 589 590 606 705 733 774 784 796 798 806 825 829 862 875 885 893 899 963 965 1000 1008 1041 1049 1055 1065 1095 1117 1208 1248 1267 1347 1357 1371 1401 1418 1423 1500 2958 3064 3106 3124 3126 3128 3139 3141 3141 3150", "structure_Å": "Ti1 0.00 0.00 1.45; C2 -2.88 1.57 2.81; H3 -1.96 1.83 3.34; C4 -3.13 0.38 2.16; H5 -2.53 -0.53 2.14; C6 -4.47 0.46 1.54; H7 -5.12 -0.43 1.61; C8 -5.01 1.76 2.01; H9 -6.03 2.09 1.83; C10 -4.03 2.42 2.70; H11 -4.11 3.43 3.12; C12 -0.25 -0.36 3.76; H13 -1.25 -0.38 4.19; C14 0.45 -1.47 3.22; H15 0.09 -2.50 3.17; C16 1.71 -1.01 2.76; H17 2.49 -1.62 2.32; C18 1.79 0.39 3.02; H19 2.62 1.04 2.77; C20 0.58 0.79 3.63; H21 0.33 1.80 3.94; Ti(s) 1.27 -0.37 -1.28; Si(s) -1.22 -1.13 -0.36; Si(s) 0.58 2.02 0.15; Si(s) -4.16 0.93 -0.39"}}, "notes": ["Whatever has over nine atoms other than H is in a wider cell than the rest. Each energy is taken against its own cell's clean slab."], "doubts": ["Some of these results are doubtful; see the notes after them."], "notes_on_the_results": {"doubts": ["TiCp2* moves an atom of the slab by 1.41 Å, so it doesn't simply lie on the face as that was cut."]}, "run_times": ["a search for a fragment's poses with the learned potential PET-MAD (147 atoms): 2,490 s on 16 vCPUs (Intel Xeon).", "a search for a step's saddles with the learned potential PET-MAD (147 atoms): 2,413 s on 16 vCPUs (Intel Xeon).", "rev-vdW-DF2 search for a saddle and its ends in our DFT code, with the learned potential PET-MAD choosing the steps (147 atoms): 1,688 s on 16 vCPUs (AMD EPYC).", "rev-vdW-DF2 relaxation of a slab in our DFT code (126 atoms): 64 s on 16 vCPUs (AMD EPYC).", "rev-vdW-DF2 single point on a slab in our DFT code, with a search for lower electronic states, 3 runs (126 to 147 atoms): 142 to 673 s each on 16 vCPUs (AMD EPYC, Intel Xeon).", "r²SCAN+rVV10 single point on a slab in our DFT code, with a search for lower electronic states, 2 runs (126 to 147 atoms): 172 to 318 s each on 16 vCPUs (AMD EPYC, Intel Xeon).", "optB88-vdW single point on a slab in our DFT code, with a search for lower electronic states, 2 runs (126 to 147 atoms): 74 to 140 s each on 16 vCPUs (AMD EPYC, Intel Xeon).", "RPBE single point on a slab in our DFT code, with a search for lower electronic states, 2 runs (126 to 147 atoms): 38 to 93 s each on 16 vCPUs (AMD EPYC, Intel Xeon).", "searches for saddles and their ends with a learned potential, and not DFT (147 atoms): 32 s on one shared H100.", "rev-vdW-DF2 force constants of an adsorbate by finite differences in our DFT code, 4 runs (147 atoms): 1,351 to 2,000 s each on 16 vCPUs (AMD EPYC, Intel Xeon)."]}